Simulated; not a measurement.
{"formula": "BiZrGe2O8", "space_group": "I-4m2", "property": "lattice thermal conductivity", "of": {"temperature_K": 300}, "method": {"name": "harmonic phonons by finite displacements in r²SCAN", "program": "Our DFT code for the forces and phonopy 4.13 for the interpolation, with our own scripts for the force constants and sums", "known_error": "In our tests of r²SCAN, 11 of 136 crystals with a measured structure had an imaginary mode, and in 7 crystals whose lowest mode was at 20i to 73i cm⁻¹, VASP's lay within 9 cm⁻¹ of it."}, "notes": ["The electrons are smeared by 0.15 eV, which weakens any anomaly that comes from the Fermi surface.", "In a metal an imaginary mode can depend on the functional: in our test on a compound without moments, one of about 70i cm⁻¹ in r²SCAN was a real 75 in PBEsol.", "The k-points can move a metal's low modes far: in our tests a denser mesh raised one by half in one metal, and made a large imaginary one real in another.", "Wavevectors q are in the reciprocal axes of the conventional cell.", "The vibrations are calculated without spin–orbit coupling, which can shift them with such heavy atoms."], "caution": "Some of these results are doubtful; see the notes after them.", "values": {"conductivity_W_per_m_K": null}, "structure": {"cell": {"a": 6.849, "c": 6.388}, "sites": [["Bi", "2a", 0, 0, 0], ["Zr", "2c", 0, 0.5, 0.25], ["Ge", "2b", 0, 0, 0.5], ["Ge", "2d", 0, 0.5, 0.75], ["O", "8i", 0.1921, 0, 0.6816], ["O", "8i", 0.3224, 0, 0.0533]], "relaxed_in": "r²SCAN", "starting_structure": "a calculated one from the Alexandria database"}, "ground_state": {"method": "r²SCAN", "program": "our DFT code", "energy_above_hull_meV_per_atom": 93, "magnetic_order": "none"}, "notes_on_the_results": {"notes": ["No conductivity was calculated, since the Boltzmann equation needs every phonon to be real.", "The imaginary modes weren't calculated again with more k-points, although too few can make one where the bands are steep.", "There are imaginary modes at 1 of the 4 wavevectors that were calculated. The lowest calculated mode is 244i cm⁻¹ at q = (1/2, 1/2, 0). It has 85% of its kinetic energy on O and 10% on Ge, and moves the atoms mostly perpendicular to c. O moves furthest. So the crystal, as calculated, would distort at 0 K, unless zero-point motion prevents it. Heat can make such a structure stable, which harmonic phonons can't show.", "The remaining notes are on the crystal's structure and ground state.", "The ground state's Fermi level lies about 0.7 eV below a gap of about 3.0 eV, with 1 hole between them for every 12 atoms.", "By the formula's charges, its Bi has a partly filled s shell, so in the real crystal those ions may split into two valences and open a gap. In our tests BaBiO₃, SrBiO₃ and BiO₂ were metals with one Bi site, but had gaps in lower forms with two."]}, "run_times": {"this_property": ["Our DFT code, r²SCAN single point (12 atoms, 8×8×8 k-mesh): 27 s on 4 vCPUs (Intel Xeon).", "Our DFT code, r²SCAN single point, 54 runs: from 10 s (12 atoms, 8×8×8 k-mesh) to 2.4 min (24 atoms, 256 k-points) on 16 vCPUs, summing to 43 min.", "phonopy, phonon spectrum and thermal properties from given force constants (12 atoms): 1 s on 4 vCPUs (AMD EPYC).", "phonopy, phonon density of states from given force constants (12 atoms): 1 s on 4 vCPUs (AMD EPYC).", "Together these used 12 vCPU-hours."]}}